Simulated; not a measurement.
{"formula": "LaIn2Ga2", "space_group": "I4/mmm", "property": "relaxed structure and formation energy", "method": {"name": "r²SCAN", "program": "dft", "known_error": "On alloys and other crystals with few anions or none in our tests, it missed measured formation enthalpies by 0.05 eV per atom and volumes by 1.5% on average. Its competing phases and elements may have used any of our builds. Put on one zero, their energies agreed within 0.13 meV per atom in nine of ten, but about one magnetic run in fifty ended in another state."}, "notes": ["The hull is built from a list of measured and predicted phases of these elements, in the same method. Most of those were relaxed by a learned potential and then loosely by DFT, which in a few left the potential's cell as it was.", "The states at the Fermi level are averaged over about 0.1 eV.", "The formation energy is relative to double hcp La, tetragonal In and α-Ga.", "Our list of phases has no other structure of this formula, so none was compared."], "values": {"formation_energy_eV_per_atom": -0.475, "energy_above_hull_meV_per_atom": 53, "cohesive_energy_eV_per_atom": 3.36, "band_gap_eV": 0.0, "states_at_fermi_level_per_eV_per_atom": 0.4, "unenhanced_sommerfeld_coefficient_mJ_per_K2_per_mol_of_atoms": 0.95, "density_g_per_cm3": 7.12, "volume_Å3_per_atom": 23.71, "magnetic_order": "none", "dimensions_of_bonding": 3, "is_polar": false, "nearest_neighbours_Å": {"Ga–Ga": 2.47, "In–Ga": 2.83, "La–Ga": 3.4}, "neighbours": {"La": "8 Ga at 3.40 Å and 8 In at 3.71 Å", "In": "4 Ga at 2.83 Å, 4 In at 3.17 Å and 4 La at 3.71 Å [distorted cuboctahedron]", "Ga": "1 Ga at 2.47 Å, 4 In at 2.83 Å and 4 La at 3.40 Å"}, "lowest_mixture_of_other_formulas": [{"formula": "LaGa3", "space_group": "C2/m", "share_of_atoms": 0.533, "formation_energy_eV_per_atom": -0.682, "structure_is_by_analogy": true}, {"formula": "LaIn6", "space_group": "P4/nbm", "share_of_atoms": 0.467, "formation_energy_eV_per_atom": -0.353, "structure_is_by_analogy": true}], "energy_above_that_mixture_meV_per_atom": 53}, "structure": {"cell": {"a": 4.477, "c": 11.83}, "sites": [["La", "2a", 0, 0, 0], ["In", "4d", 0, 0.5, 0.25], ["Ga", "4e", 0, 0, 0.3958]], "relaxed_in": "r²SCAN", "before_relaxation": {"source": "a calculated one from the Alexandria database", "space_group": "I4/mmm", "cell": {"a": 4.475, "c": 12.12}, "sites": [["La", "2a", 0, 0, 0], ["In", "4d", 0, 0.5, 0.25], ["Ga", "4e", 0, 0, 0.3973]]}}, "notes_on_the_results": {"notes": ["DFT reaches this structure both by itself and after a learned potential has taken the relaxation's first steps. No distortion of lower symmetry was looked for, except any that an order of spins or orbitals brings, so the crystal may be unstable against one.", "No lower state came from starting with parallel or opposed spins."]}, "run_times": {"relaxation_and_ground_state": ["The learned potential PET-MAD, first guess at the structure, which DFT may not use (5 atoms): 19 s on 4 vCPUs (AMD EPYC).", "r²SCAN single point, 9 runs: from 5 s (5 atoms, 256 k-points, light settings) to 14 s (5 atoms, 864 k-points) on 4 vCPUs, summing to 76 s.", "r²SCAN single point (10 atoms, 144 k-points, spin-polarised, light settings): 5 s on 16 vCPUs (AMD EPYC).", "r²SCAN relaxation, 2 runs (5 atoms): 6 s (147 k-points, 5 steps) and 11 s (400 k-points, 6 steps) on 4 vCPUs (AMD EPYC).", "r²SCAN relaxation (5 atoms, 864 k-points, 4 steps): 10 s on 16 vCPUs (AMD EPYC).", "r²SCAN single point with band energies (5 atoms, 400 k-points, bands at 172 k-points): 17 s on 4 vCPUs (Intel Xeon).", "Together these used 13 vCPU-minutes."]}}